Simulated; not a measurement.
{"formula": "ZrMnRuRh", "space_group": "F-43m", "property": "magnetic moments under pressure", "method": {"name": "r²SCAN, from cells of slightly less and more volume with the shape and atoms relaxed, at 0 K", "program": "dft", "known_error": "In our tests of r²SCAN on three strongly magnetic metals, the net moment's fall with pressure was within 12% of the measured one in two of them, but three times too small in YFe₂, and in 29 crystals whose d ln m/d ln V was 1 or more, another meta-GGA found no magnetic order in half, and typically differed by a factor of two in the rest."}, "notes": ["The remaining notes are on the crystal's structure and ground state.", "r²SCAN can give a metal moments that are too large, or that the real one lacks, and can choose the wrong order."], "values": {"log_moment_slope_with_log_volume": 0.37, "hydrostatic_bulk_modulus_GPa": 183}, "structure": {"cell": {"a": 6.307}, "sites": [["Zr", "4a", 0, 0, 0], ["Mn", "4b", 0.5, 0.5, 0.5], ["Ru", "4c", 0.25, 0.25, 0.25], ["Rh", "4d", 0.75, 0.75, 0.75]], "relaxed_in": "r²SCAN", "starting_structure": "a calculated one from the Alexandria database"}, "ground_state": {"method": "r²SCAN", "program": "dft", "energy_above_hull_meV_per_atom": 30, "magnetic_order": "ferromagnetic"}, "notes_on_the_results": {"notes": ["With 2% less and more volume (steps of 0.02 in ln V), and the shape and atoms relaxed, in the same magnetic order, the pressure changes by +3.82 and −3.49 GPa, which is a bulk modulus of 183 GPa.", "The integral of the spin density's size, which is 1.30 μB per atom, changes by −0.75% when squeezed and by +0.74% when stretched, so d ln m/d ln V is 0.37. The net moment changes by −0.010 and +0.011 μB per formula unit."]}, "run_times": {"this_property": ["r²SCAN relaxation in a fixed cell, 3 runs (4 atoms, 15×15×15 k-mesh, spin-polarised, 1 step): 10 to 14 s each on 16 vCPUs (Intel Xeon), summing to 34 s."]}}